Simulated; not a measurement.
{"formula": "K5AuAs2", "space_group": "P6_3/mmc", "property": "band gap", "method": {"name": "HSE06, without phonons or spin–orbit coupling, but for the values that name the coupling", "program": "dft", "known_error": "In our tests on 150 semiconductors to which it gave 1 to 4 eV, HSE06 missed the measured gap by 0.3 eV on average, and was up to about 1 eV too narrow in ionic ones."}, "notes": ["HSE06's band edges were sought on its k-mesh, at points where the ground state's bands lie at or near their edges, and where its own levels pointed to a narrower gap. So a place that symmetry doesn't fix is usually taken from those bands, and is only rough.", "The change that spin–orbit coupling makes to the gap is from HSE06 made self-consistent with it.", "In our tests on 16 gaps under 4 eV, HSE06 with the coupling was 0.2 eV narrower than measured on average, and it can be 1 eV narrower in an ionic crystal.", "Coordinates of k are in the reciprocal axes of the conventional cell."], "structure": {"cell": {"a": 5.676, "c": 19.194}, "sites": [["K", "2c", "1/3", "2/3", 0.25], ["K", "4e", 0, 0, 0.1484], ["K", "4f", "1/3", "2/3", 0.0494], ["Au", "2d", "1/3", "2/3", 0.75], ["As", "4f", "1/3", "2/3", 0.6207]], "relaxed_in": "r²SCAN+rVV10", "starting_structure": "a measured one from the Crystallography Open Database"}, "values": {"band_gap_eV": 1.06, "gap_type": "indirect", "valence_top_at": "near k = (0.43, 0, 0)", "conduction_bottom_at": "Γ", "least_direct_gap_eV": 1.1, "least_direct_gap_at": "Γ", "band_gap_with_spin_orbit_eV": 1.0, "gap_type_with_spin_orbit": "direct, or nearly so", "least_direct_gap_with_spin_orbit_eV": 1.0}, "ground_state": {"method": "r²SCAN+rVV10", "program": "dft", "energy_above_hull_meV_per_atom": 0, "band_gap_eV": 0.73, "band_gap_with_spin_orbit_eV": 0.67, "magnetic_order": "none"}, "run_times": {"this_property": ["HSE06 single point with band energies (16 atoms, 50 k-points, bands at 5 k-points): 36 s on 32 vCPUs (AMD EPYC).", "HSE06 single point with band energies (16 atoms, 9 k-points, bands at 1 k-point): 18 s on 16 vCPUs (AMD EPYC).", "HSE06+SOC single point with band energies (16 atoms, 9 k-points, bands at 1 k-point): 64 s on 32 vCPUs (AMD EPYC).", "Together these used 58 vCPU-minutes."]}}